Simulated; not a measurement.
{"formula": "SrIn2P2", "space_group": "P2_1/m", "property": "refractive index and optical absorption", "method": {"name": "r²SCAN+rVV10 by independent particles, moved to HSE06's gap, without excitons, local fields, phonons or spin–orbit coupling", "program": "dft", "known_error": "In our tests on 54 crystals with direct gaps over 1.2 eV, it missed the refractive index measured below the gap by 3% on average, while Abbe numbers were about a quarter too high, and absorption near the edge was often only half the measured."}, "notes": ["The onsets share the error of HSE06's gap. In our tests on 150 semiconductors to which it gave 1 to 4 eV, HSE06 missed the measured gap by 0.3 eV on average, and was up to about 1 eV too narrow in ionic ones.", "Coordinates of k are in the reciprocal axes of the conventional cell."], "caution": "Some of these results are doubtful; see the notes after them.", "structure": {"cell": {"a": 9.78, "b": 4.121, "c": 12.813, "beta": 94.15}, "sites": [["Sr", "2e", 0.0588, 0.25, 0.344], ["Sr", "2e", 0.6481, 0.25, 0.9055], ["In", "2e", 0.0388, 0.25, 0.9034], ["In", "2e", 0.2645, 0.25, 0.7847], ["In", "2e", 0.4561, 0.25, 0.3349], ["In", "2e", 0.6928, 0.25, 0.4662], ["P", "2e", 0.1268, 0.25, 0.1038], ["P", "2e", 0.1622, 0.25, 0.5896], ["P", "2e", 0.5816, 0.25, 0.1557], ["P", "2e", 0.708, 0.25, 0.6687]], "relaxed_in": "r²SCAN+rVV10", "starting_structure": "a guess, made by putting other elements into another crystal's structure, and relaxing or resizing it with learned potentials"}, "values": {"refractive_index_at_long_wavelengths": 3.24, "electronic_permittivity": 10.5, "refractive_index_at_589_nm": 3.92, "refractive_index_at_589_nm_by_polarisation": {"along b": 3.82, "at 13° from a": 3.98, "at 18° from c": 3.98}, "birefringence_at_long_wavelengths": 0.095, "birefringence_at_589_nm": 0.159, "abbe_number": null, "onset_of_direct_absorption_at_1_per_μm_eV": 1.62, "onset_above_band_gap_eV": 0.62, "onset_of_direct_absorption_at_10_per_μm_eV": 2.28, "direct_absorption_at_589_nm_per_μm": 7.3, "efficiency_of_an_ideal_solar_cell_0.5_μm_thick_by_direct_absorption_percent": 19.2}, "ground_state": {"method": "r²SCAN+rVV10", "program": "dft", "energy_above_hull_meV_per_atom": 52, "magnetic_order": "none"}, "notes_on_the_results": {"notes": ["Every transition is moved up by 0.26 eV, which makes the least direct gap 1.01 eV, as in HSE06. That is also its band gap, to within 0.02 eV.", "The transition across r²SCAN+rVV10's least direct gap, at the zone-boundary point k = (0.5, 0, −0.5), is forbidden or nearly so: its Kane energy 2|p|²/m is under 0.01 eV. The first transition at that point whose mean Kane energy is 1 eV or more lies 0.64 eV higher.", "Direct absorption that is under 1 per μm, but can still matter in a thick piece, begins at the least direct gap of 1.01 eV.", "Some polarisation reaches 1 per μm at 1.35 eV, and at 2.00 eV all of them do, a spread of 0.64 eV. The first polarisation lies at 13° from a and the last along b, 90° apart.", "Up to 8 eV, the mean ε₂, smoothed by 0.1 eV, has a peak of 20 at 4.0 eV.", "Light of 589 nm lies above the direct gap, so the index there is the real part of a complex one, which we haven't tested and which can change fast with the wavelength. The mean index rises by 0.3094 from 656 to 486 nm, for an Abbe number of 9.4, which doesn't count, since the crystal absorbs at or near those wavelengths.", "Sunlight (AM1.5G) offers 48.2 mA/cm² above the band gap of 1.00 eV, of which a film 500 nm thick on a mirror, with no reflection at its front, absorbs 29.8. With only the radiative loss of a perfect absorber with that gap, a film's efficiency would be 19.2%.", "The remaining notes are on the crystal's structure and ground state.", "The crystal lies 52 meV per atom above another structure of this formula, a measured one (COD 2017324) in space group P6_3/mmc.", "At its size, the gap in r²SCAN+rVV10 is typically 20 to 40% too narrow, by our tests, and can be under half the real one."]}, "run_times": {"this_property": ["HSE06 single point with band energies (20 atoms, 30 k-points, bands at 8 k-points): 36 s on 32 vCPUs (Intel Xeon).", "r²SCAN+rVV10 single point with independent-particle optics (20 atoms, 72 k-points, 205 bands, k·p interpolation between the k-points): 54 s on 16 vCPUs (Intel Xeon).", "r²SCAN+rVV10 single point with independent-particle optics (20 atoms, 72 k-points, 1 k-point for the optics, 51 empty bands): 27 s on 16 vCPUs (Intel Xeon).", "Together these used 41 vCPU-minutes."]}}